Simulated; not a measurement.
{"formula": "Na2LiHoCl6", "space_group": "R3", "property": "refractive index and optical absorption", "method": {"name": "r²SCAN+rVV10 by independent particles, moved to HSE06's gap, without excitons, local fields, phonons or spin–orbit coupling", "program": "our DFT code", "known_error": "We have no test with 4f electrons held in the core, and in our tests on 54 other crystals with direct gaps over 1.2 eV, it missed the refractive index measured below the gap by 3% on average."}, "notes": ["The 4f electrons of Ho are held in the core, so every transition from or to them is missing, and the real crystal can absorb light below these onsets.", "The onsets rest on HSE06's gap, which is too narrow in such halides, and leave out excitons, which lower a real edge and so take back part of that error. In our tests on five, that gap lay from 1.5 eV under the measured edge of absorption to 0.3 above it.", "Coordinates of k are in the reciprocal axes of the conventional cell.", "The remaining notes are on the crystal's structure and ground state.", "Ho is calculated as trivalent, with its 4f electrons held in the core, so their moment and levels are left out. Its PAW file is pslibrary's, regenerated with an added f projector that was set by agreement with VASP.", "The gap in r²SCAN+rVV10 is usually too narrow, but the 4f levels that are left out, above all Pr's and Tb's, can really lie inside a wide gap, and make the real one narrower still."], "structure": {"cell": {"a": 6.761, "c": 17.984}, "sites": [["Na", "3a", 0, 0, 0], ["Na", "3a", 0, 0, 0.4959], ["Li", "3a", 0, 0, 0.2045], ["Ho", "3a", 0, 0, 0.6973], ["Cl", "9b", 0.0471, 0.346, 0.7745], ["Cl", "9b", 0.0435, 0.6986, 0.273]], "relaxed_in": "r²SCAN+rVV10", "starting_structure": "a calculated one from the Alexandria database"}, "values": {"refractive_index_at_long_wavelengths": 1.68, "electronic_permittivity": 2.81, "refractive_index_at_589_nm": 1.7, "birefringence_at_long_wavelengths": 0.002, "birefringence_at_589_nm": 0.002, "abbe_number": 44, "onset_of_direct_absorption_at_1_per_μm_eV": 6.96, "onset_above_band_gap_eV": 0.15, "onset_of_direct_absorption_at_10_per_μm_eV": 7.02, "direct_absorption_at_589_nm_per_μm": 0, "efficiency_of_an_ideal_solar_cell_0.5_μm_thick_by_direct_absorption_percent": 0.0}, "ground_state": {"method": "r²SCAN+rVV10", "program": "our DFT code", "energy_above_hull_meV_per_atom": 12, "magnetic_order_without_4f_moments": "none"}, "notes_on_the_results": {"notes": ["Every transition is moved up by 0.91 eV, which makes the least direct gap 6.96 eV, as in HSE06. The band gap in HSE06 is 6.81 eV, and without phonons nothing is absorbed between the two.", "The transition across r²SCAN+rVV10's least direct gap, at the zone-boundary point k = (0, 0.5, 1), is weak: its Kane energy 2|p|²/m is 0.08 eV, as a mean over polarisations (0.01 across c and 0.22 along c). The first transition at that point whose mean Kane energy is 1 eV or more lies 0.41 eV higher. But absorption is strong just above that gap, so the transition across the least direct gap doesn't describe the edge.", "The polarisations' onsets lie close together: their spread, from where one reaches 1 per μm to where all do, is 0.01 eV.", "Up to 14 eV, the mean ε₂, smoothed by 0.1 eV, has peaks of 4.6 at 7.4 eV, 4.5 at 10.1 eV and 3.6 at 12.6 eV."]}, "run_times": {"this_property": ["Our DFT code, HSE06 single point with band energies (10 atoms, 3×3×3 k-mesh, bands at 4 k-points): 45 s on 16 vCPUs (Intel Xeon).", "Our DFT code, r²SCAN+rVV10 single point with independent-particle optics (10 atoms, 4×4×4 k-mesh, 90 bands, k·p interpolation between the k-points): 49 s on 4 vCPUs (Intel Xeon).", "Our DFT code, r²SCAN+rVV10 single point with independent-particle optics (10 atoms, 4×4×4 k-mesh, 1 k-point for the optics, 34 empty bands): 36 s on 4 vCPUs (Intel Xeon).", "Together these used 18 vCPU-minutes."]}}